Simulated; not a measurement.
{"formula": "Mg6Pt5Ga", "space_group": "Immm", "property": "electric field gradients and quadrupole couplings", "method": {"name": "r²SCAN", "program": "dft", "known_error": "These runs use's own PAW data, which differ from the ground state's."}, "notes": ["The gradients are for atoms at rest. Vzz is the tensor's principal value of largest size. A coupling is the size of eQVzz/h, for the isotope's tabulated quadrupole moment Q (Stone, IAEA, INDC(NDS)-0833, 2021). A site's number counts its element's sites in the structure's order.", "Spin–orbit coupling is left out, which can move the gradients at and beside Pt. In our tests it moved some heavy elements' by next to nothing, and Bi's in Bi₂Se₃ by over half."], "caution": "Some of these results are doubtful; see the notes after them.", "values": {"sites": {"Mg1": {"Vzz_1e21_V_per_m2": 0.48, "asymmetry": 0.89, "isotope": "25Mg", "quadrupole_coupling_size_MHz": 2.29, "highest_NQR_line_MHz": 0.617}, "Mg2": {"Vzz_1e21_V_per_m2": -0.96, "asymmetry": 0.63, "isotope": "25Mg", "quadrupole_coupling_size_MHz": 4.64, "highest_NQR_line_MHz": 1.31}, "Pt1": {"Vzz_1e21_V_per_m2": 8.42, "asymmetry": 0.46, "Vzz_axis": "along b"}, "Pt2": {"Vzz_1e21_V_per_m2": 14.1, "asymmetry": 0.07, "Vzz_axis": "along b"}, "Pt3": {"Vzz_1e21_V_per_m2": -8.35, "asymmetry": 0.53, "Vzz_axis": "along a"}, "Ga": {"Vzz_1e21_V_per_m2": 6.35, "asymmetry": 0.92, "isotope": "69Ga", "quadrupole_coupling_size_MHz": 26.3, "highest_NQR_line_MHz": 14.8}}}, "structure": {"cell": {"a": 4.16, "b": 7.63, "c": 11.97}, "sites": [["Mg", "4g", 0, 0.2202, 0], ["Mg", "8l", 0, 0.2684, 0.3291], ["Pt", "2b", 0, 0.5, 0.5], ["Pt", "4i", 0, 0, 0.1802], ["Pt", "4j", 0.5, 0, 0.3547], ["Ga", "2c", 0.5, 0.5, 0]], "relaxed_in": "r²SCAN", "starting_structure": "a calculated one from the Alexandria database"}, "ground_state": {"method": "r²SCAN", "program": "dft", "energy_above_hull_meV_per_atom": 68, "magnetic_order": "none"}, "notes_on_the_results": {"notes": ["By Löwdin's projections in the DFT code, Pt1's d orbitals hold 9.40 electrons, and dxy + dx²−y² − (dxz + dyz)/2 − dz² is −0.07, with z along the axis of Vzz; Pt2's d orbitals hold 9.39 electrons, and dxy + dx²−y² − (dxz + dyz)/2 − dz² is −0.08, with z along the axis of Vzz; Pt3's d orbitals hold 9.30 electrons, and dxy + dx²−y² − (dxz + dyz)/2 − dz² is +0.08, with z along the axis of Vzz. These counts move charge from anions to cations, so they compare only between sites with like neighbours, and to about 0.03 electron. A positive imbalance makes Vzz more positive, but uneven p orbitals, which aren't counted, often outweigh it.", "The gradient at Pt1, Pt2 and Pt3 is what is left of large parts that cancel.", "At Mg1, Mg2 and Ga, a coarser mesh of k-points may change the gradient by up to a quarter, or by 0.04 × 10²¹ V/m² where it is small.", "We haven't compared a gradient at Pt1, Pt2 and Pt3 with measurement, so the known error doesn't cover it.", "Where the asymmetry is near 1, Vzz's sign and axis say little."]}, "run_times": {"this_property": ["r²SCAN single point with electric field gradients (12 atoms, 1,080 k-points): 2.5 min on 4 vCPUs (Intel Xeon).", "r²SCAN single point with electric field gradients on a coarser k-mesh as a check (12 atoms, 540 k-points): 34 s on 4 vCPUs (Intel Xeon).", "r²SCAN single point (12 atoms, 540 k-points): 11 s on 16 vCPUs (AMD EPYC).", "Together these used 15 vCPU-minutes."]}}